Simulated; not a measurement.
{"formula": "Ba2PbAmO6", "space_group": "P-1", "property": "electric field gradients and quadrupole couplings", "method": {"name": "r²SCAN", "program": "dft", "known_error": "In our tests on 74 crystals, none a known magnet or with a U, 83 quadrupole couplings lay typically 10% from the measured ones, but small ones can be far off, and in four salts with nearly degenerate d orbitals Fe's Mössbauer splittings were mostly 1.6 to 3 times too large."}, "notes": ["The gradients are for atoms at rest. Vzz is the tensor's principal value of largest size. A coupling is the size of eQVzz/h, for the isotope's tabulated quadrupole moment Q (Stone, IAEA, INDC(NDS)-0833, 2021). A site's number counts its element's sites in the structure's order.", "Spin–orbit coupling is left out, which can move the gradients at and beside Pb and Am. In our tests it moved some heavy elements' by next to nothing, and Bi's in Bi₂Se₃ by over half.", "We haven't compared a gradient at Pb with measurement, so the known error doesn't cover it.", "The gradients are those of the magnetic state, whose order, uneven filling of the orbitals or slight distortion can give a site a gradient or an asymmetry that the structure's symmetry forbids. Where it makes a site's atoms differ, the largest is given. An NQR line leaves out the hyperfine field of that order, which would split it.", "The remaining notes are on the crystal's structure and ground state.", "The crystal's structure is within 0.1 Å of space group I4/m.", "Nearly all the compounds of Am from which the hull is built are copies of like elements' compounds, so a missing competing phase is likelier than usual.", "A partly filled 5f shell has several states in r²SCAN, and a calculation can end in one that is up to 0.1 eV per atom above the lowest, with another gap and another ranking of the magnetic orders. An order of the 5f electrons can distort a crystal far more here than it really does: in our tests it strained a cubic one by 3.5%. In our tests against measurement, r²SCAN bound trivalent americium too weakly, by about 0.8 eV for each Am atom, and tetravalent by 0.4. So it can make americium divalent where it really isn't.", "r²SCAN puts the filled 5f levels of americium too high and the empty ones too low, so the real gap may be much wider than r²SCAN's, as it was by 1.5 to 2 eV in our tests of three dioxides.", "r²SCAN can choose the wrong magnetic order, or give one to a crystal that really has none."], "caution": "The crystal's structure or ground state is in some doubt; see the notes after the results.", "structure": {"cell": {"a": 6.08, "b": 6.08, "c": 6.139, "alpha": 60.41, "beta": 60.37, "gamma": 89.99}, "sites": [["Ba", "2i", 0.2503, 0.7511, 0.4999], ["Pb", "1a", 0, 0, 0], ["Am", "1e", 0.5, 0.5, 0], ["O", "2i", 0.1999, 0.6962, 0.0096], ["O", "2i", 0.2486, 0.2381, 0.5108], ["O", "2i", 0.3, 0.2055, 0.9982]], "relaxed_in": "r²SCAN", "starting_structure": "a guess, made by putting other elements into another crystal's structure, with its cell estimated from like compounds, by learned potentials and a fit to DFT's volumes"}, "values": {"sites": {"Ba": {"Vzz_1e21_V_per_m2": -8.42, "asymmetry": 0.02, "isotope": "137Ba", "quadrupole_coupling_size_MHz": 48.1, "highest_NQR_line_MHz": 24.0}, "Pb": {"Vzz_1e21_V_per_m2": -12.7, "asymmetry": 0.02}, "Am": {"Vzz_1e21_V_per_m2": null}, "O1": {"Vzz_1e21_V_per_m2": 7.16, "asymmetry": 0.05, "Vzz_axis": "towards a neighbouring Pb", "isotope": "17O", "quadrupole_coupling_size_MHz": 4.43, "highest_NQR_line_MHz": 1.33}, "O2": {"Vzz_1e21_V_per_m2": 7.5, "asymmetry": 0.0, "Vzz_axis": "along its bonds to Am and Pb", "isotope": "17O", "quadrupole_coupling_size_MHz": 4.65, "highest_NQR_line_MHz": 1.39}, "O3": {"Vzz_1e21_V_per_m2": 7.15, "asymmetry": 0.05, "Vzz_axis": "towards a neighbouring Pb", "isotope": "17O", "quadrupole_coupling_size_MHz": 4.43, "highest_NQR_line_MHz": 1.33}}}, "ground_state": {"method": "r²SCAN", "program": "dft", "energy_above_hull_meV_per_atom": 0, "magnetic_order": "ferromagnetic"}, "notes_on_the_results": {"notes": ["In 10²¹ V/m², Vzz comes out as +2.98 (asymmetry 0.11) at Am. That isn't given as a value, since the f shell may be partly filled, and this calculation can't be relied on for which of its orbitals are filled.", "By Löwdin's projections, O1's p orbital along the axis of Vzz holds 1.50 electrons, and the two across it 1.71 each on average; O2's p orbital along the axis of Vzz holds 1.50 electrons, and the two across it 1.71 each on average; O3's p orbital along the axis of Vzz holds 1.50 electrons, and the two across it 1.71 each on average. These counts move charge from anions to cations, so they compare only between sites with like neighbours, and to about 0.03 electron. In our tests such counts followed large changes of a gradient, but not always those of about 10%.", "The remaining notes are on the crystal's structure and ground state.", "The crystal's relaxation began in space group R-3 with 10 atoms in the primitive cell, and didn't keep that symmetry.", "The ground state's moments on americium are the spins alone, without the orbital moments that spin–orbit coupling brings. The real moments on americium, and their order, may be quite different, or they may vanish."]}, "run_times": {"this_property": ["r²SCAN single point with electric field gradients (40 atoms, 60 k-points, spin-polarised): 3.8 min on 16 vCPUs (Intel Xeon).", "r²SCAN single point (40 atoms, 60 k-points, spin-polarised): 4.0 min on 16 vCPUs (Intel Xeon).", "Together these used 2.1 vCPU-hours."]}}